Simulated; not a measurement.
{"formula": "KNaC2", "space_group": "Pnma", "property": "dielectric response", "method": {"name": "r²SCAN perturbation theory, at 0 K", "program": "dft", "known_error": "In our tests against measurements, in r²SCAN, electronic permittivities of main-group and closed-shell compounds were typically 4% too high (65 crystals), and static ones under 20 were 4% off (85, mostly measured at room temperature)."}, "notes": ["The indices and the reflectance, at normal incidence, hold well below the gap and above the vibrations, and the polarisability is by Clausius and Mossotti's relation. A single permittivity is a mean over directions, and the single index and the reflectance follow from the mean electronic permittivity. The principal indices are listed lowest first, and the birefringence is their spread.", "Tensors have x along a and y in the plane of a and b, and a Born tensor is that of the atom at its site's listed position, with a row for each direction of the field.", "The listed frequencies are harmonic, at Γ and transverse, with each degenerate set given once. Stability away from Γ wasn't calculated.", "The remaining notes are on the crystal's structure and ground state.", "The gap in r²SCAN is typically 20 to 30% too narrow, by our tests."], "structure": {"cell": {"a": 7.358, "b": 5.472, "c": 7.597}, "sites": [["K", "4c", 0.0033, 0.25, 0.1918], ["Na", "4c", 0.1406, 0.25, 0.5987], ["C", "8d", 0.2155, 0.6352, 0.4112]], "relaxed_in": "r²SCAN", "starting_structure": "a calculated one from the Materials Cloud three-dimensional crystals database, as copied in the data set Massive Atomic Diversity"}, "values": {"static_permittivity": 6.58, "electronic_permittivity": 2.68, "ionic_permittivity": 3.9, "refractive_index": 1.64, "principal_refractive_indices": [1.587, 1.588, 1.73], "birefringence": 0.143, "reflectance_below_the_gap": 0.058, "electronic_polarisability_Å3_per_formula_unit": 6.55, "static_permittivity_tensor": [[6.18, 0, 0], [0, 7.06, 0], [0, 0, 6.5]], "electronic_permittivity_tensor": [[2.52, 0, 0], [0, 2.99, 0], [0, 0, 2.52]], "born_charges_e": [{"site": "K", "mean": 1.08, "tensor": [[1.1, 0, -0.04], [0, 1.06, 0], [-0.03, 0, 1.08]]}, {"site": "Na", "mean": 0.99, "tensor": [[1.0, 0, 0.06], [0, 0.97, 0], [0.06, 0, 1.0]]}, {"site": "C", "mean": -1.04, "tensor": [[-1.05, 0.02, 0.01], [-0.01, -1.02, -0.04], [0.02, -0.07, -1.04]]}], "infrared_active_frequencies_cm-1": [96, 119, 139, 146, 147, 185, 188, 195, 211, 227, 229, 233, 234, 280, 1890, 1891], "permittivity_that_each_adds": [0.0, 0.0, 0.22, 0.42, 0.53, 0.0, 0.19, 0.02, 0.39, 0.98, 0.36, 0.44, 0.34, 0.0, 0.0, 0.0], "other_optical_frequencies_cm-1": [82, 85, 91, 102, 104, 116, 123, 136, 137, 143, 149, 162, 170, 171, 171, 196, 199, 203, 213, 218, 220, 220, 244, 254, 255, 256, 294, 1890, 1890], "highest_polar_longitudinal_frequency_cm-1": 1891}, "ground_state": {"method": "r²SCAN", "program": "dft", "energy_above_hull_meV_per_atom": 133, "magnetic_order": "none"}, "notes_on_the_results": {"notes": ["Of the 3.90 that the ions add to the mean permittivity, 0.98 comes from the vibration at 227 cm⁻¹ (kinetic energy 60% C and 36% Na), 0.53 from that at 147 cm⁻¹ (53% K, 26% C and 21% Na) and 0.44 from that at 233 cm⁻¹ (62% C and 36% Na). The lowest vibration that adds 0.1 or more is at 139 cm⁻¹ (54% K, 35% Na and 11% C), and adds 0.22. The polar vibrations' mean frequency, weighted by what each adds and taken over inverse squares, is 188 cm⁻¹.", "The lowest optical vibration's kinetic energy is 66% K, 20% C and 14% Na, and the highest one's 100% C.", "The structure's symmetry forbids piezoelectricity."]}, "run_times": {"this_property": ["r²SCAN DFPT Γ-point phonons, permittivity and Born charges with their ground state (16 atoms, 45 k-points, further k-points of its own for the field's response): 34 s on 16 vCPUs (Intel Xeon)."]}}